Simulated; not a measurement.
{"formula": "Cs2CdSn3Se8", "space_group": "P2_12_12_1", "property": "point defect", "of": {"defect": "Cs vacancy", "site": ["Cs", "4a", 0.249, 0.8787, 0.0499]}, "method": {"name": "DD-RSH-CAM supercell at one k-point, with the atoms held where r²SCAN+rVV10 left them after a search in PBEsol, and corrected for its size", "program": "VASP 6.6.1, with our DFT code for the band gap and the permittivities, and pydefect 0.10.1 for the correction"}, "notes": ["The remaining notes are on the crystal's structure and ground state.", "The gap in r²SCAN+rVV10 is typically 20 to 30% too narrow, by our tests."], "caution": "Some of these results are doubtful; see the notes after them.", "structure": {"cell": {"a": 7.962, "b": 12.67, "c": 18.559}, "sites": [["Cs", "4a", 0.2442, 0.1844, 0.1565], ["Cs", "4a", 0.249, 0.8787, 0.0499], ["Cd", "4a", 0.0169, 0.9978, 0.3461], ["Sn", "4a", 0.0077, 0.479, 0.6535], ["Sn", "4a", 0.2341, 0.4258, 0.9847], ["Sn", "4a", 0.2393, 0.4433, 0.3231], ["Se", "4a", 0.0088, 0.1163, 0.9499], ["Se", "4a", 0.0151, 0.107, 0.7376], ["Se", "4a", 0.0253, 0.8751, 0.2298], ["Se", "4a", 0.0337, 0.8682, 0.4587], ["Se", "4a", 0.2358, 0.6323, 0.1588], ["Se", "4a", 0.2352, 0.6239, 0.9542], ["Se", "4a", 0.2411, 0.8596, 0.8506], ["Se", "4a", 0.2411, 0.6418, 0.3546]], "relaxed_in": "r²SCAN+rVV10", "starting_structure": "a measured one from the Crystallography Open Database"}, "values": {"host_band_gap_eV": 2.6, "stable_charges": [0, -1], "further_charges_may_be_stable": true, "transition_levels": [{"charges": "0/-1", "above_valence_band_eV": 0.49, "below_conduction_band_eV": 2.12}]}, "ground_state": {"method": "r²SCAN+rVV10", "program": "our DFT code", "energy_above_hull_meV_per_atom": 0, "magnetic_order": "none"}, "notes_on_the_results": {"notes": ["Charges from +1 to −1 were calculated, in a supercell of 112 atoms whose images lie 15.0 Å apart. There, at one mean-value k-point, away from Γ, VASP relaxed six defect structures with PBEsol, and then, with r²SCAN+rVV10, the best at each charge that the defect held. A relaxation stops, often at its first step in the second functional, once it is predicted to gain under 4 meV more in the first or 8 meV in the second, and that gain is counted. One that runs out of steps may have up to 50 meV left. The size correction (after Kumagai and Oba) uses a static permittivity taken as 7.8 to 11.7 by axis. In our DFT code's perturbation theory with r²SCAN a polar vibration is too near zero in frequency to fix the permittivity, and that vibration is taken as real and very soft. Of two sites it is on the one that is lowest at a charge of −1, by 0.13 eV in PBEsol. Its other charges were started only there, and on another site its levels may differ.", "VASP then ran DD-RSH-CAM on two of the defect's structures and on the perfect cell, with the atoms held. Those are the states that were stable in r²SCAN or might become so, and the hybrid hasn't tested any other charge. The valence-band top is the perfect cell's highest level, moved by r²SCAN's step from its k-point to the true top, and the gap of 2.6 eV is DD-RSH-CAM's by our DFT code. These values leave out spin–orbit coupling, which narrows the ground state's gap by 0.08 eV. DD-RSH-CAM's share of exact exchange falls from 100% at short range to 18% at long range, which is the inverse of the crystal's electronic permittivity, and is half way between at 0.4 Å.", "As the Fermi level rises through the gap, the defect's charge goes from 0 to −1. (0/−1) lies 0.49 eV above the valence-band top and 2.12 eV below the conduction-band bottom. No positive state was found to be stable in the gap (but no starting structure put a second hole into the first one's distortion).", "Counting from the valence-band top, the study from r²SCAN+rVV10's energies, in HSE06's gap of 2.0 eV, has (0/−1) at 0.49 eV. That puts (0/−1) 1.53 eV below HSE06's conduction-band bottom. That study's energy at a charge of 0 isn't plain r²SCAN's, whose self-interaction tends to spread a carrier. The trapped hole's energy is taken from its orbital, as calculated in the same structure without that carrier.", "At a charge of −1, its 9 nearest Se (at first 3.69 to 4.09 Å away) move by up to 0.2 Å outwards and 0.1 Å inwards, its nearest Cs (at first 4.35 Å away) moves about 0.4 Å inwards, its nearest Sn (at first 4.48 Å away) moves about 0.05 Å inwards, and its nearest Cd (at first 4.50 Å away) moves about 0.05 Å inwards. At a charge of 0, with one unpaired electron and 84% of the atoms' spin on two Se, its 9 nearest Se (at first 3.69 to 4.09 Å away) move by up to 0.3 Å outwards and 0.6 Å inwards, its nearest Cs (at first 4.35 Å away) moves about 0.4 Å inwards, its nearest Sn (at first 4.48 Å away) moves about 0.05 Å inwards, and its nearest Cd (at first 4.50 Å away) moves about 0.25 Å outwards.", "With self-interaction taken out, the study in r²SCAN traps a hole 0.49 eV from the valence-band top, at a charge of 0. Methods can differ by half an eV or more on such a carrier, even on one structure.", "The study in r²SCAN has these doubts, which the hybrid hasn't tested. With the Fermi level at the valence-band top, Cd on Cs's site and a distant vacancy of Cd together cost 0.7 eV less, so there this vacancy may turn into such a pair."], "on_the_method": {"known_error": "This sort of defect wasn't checked systematically, but donors' levels deeper than 0.1 eV were 0.4 eV from measured ones on average, and anion vacancies' 0.2 eV."}}, "run_times": {"this_property": ["Our DFT code, r²SCAN DFPT permittivity and Born charges with their ground state (56 atoms, 12 k-points, 24-point k-mesh for the density and further k-points of its own for the field's response): 10 min on 16 vCPUs (AMD EPYC).", "Our DFT code, RPA@r²SCAN dielectric matrix at one q-point with its ground state (56 atoms, 1 k-point, 7,810 empty bands, 100 eV screening cutoff): 90 min on 16 vCPUs (Intel Xeon).", "Our DFT code, DD-RSH-CAM single point (56 atoms, 4 k-points): 16 min on 32 vCPUs (AMD EPYC).", "Our DFT code, DD-RSH-CAM's screened stand-in single point with band energies (56 atoms, 4 k-points, bands at 1 k-point): 18 min on 32 vCPUs (AMD EPYC).", "Our DFT code, r²SCAN single point, 2 runs (56 atoms): 22 s (6 k-points) and 2.6 min (24 k-points) on 16 vCPUs.", "Our DFT code, r²SCAN single point with band energies, 3 runs (56 atoms, 6 k-points): from 2.4 min (bands at 27 k-points) to 6.4 min (bands at 14 k-points) on 16 vCPUs (Intel Xeon), summing to 13 min.", "Our DFT code, HSE06 single point with band energies (56 atoms, 4 k-points, bands at 1 k-point): 24 min on 32 vCPUs (Intel Xeon).", "Our DFT code, r²SCAN single point with band energies (56 atoms, 18 k-points, bands at 4 k-points): 55 s on 16 vCPUs (AMD EPYC).", "Our DFT code, r²SCAN DFPT Γ-point phonons, permittivity and Born charges with their ground state (56 atoms, 12 k-points, 24-point k-mesh for the density and further k-points of its own for the field's response): 31 min on 16 vCPUs (AMD EPYC).", "pydefect, finite-size charge corrections, 14 runs: 2 to 7 s each on 4 vCPUs, summing to 57 s.", "Its runs, timed or not, include those on the perfect crystal, and the semilocal search for the defect's structures."]}}